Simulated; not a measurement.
{"formula": "K4UO2(CO3)3", "space_group": "C2/c", "property": "elastic stiffness", "method": {"name": "r²SCAN, from the stresses under strains of about 1% with the atoms relaxed, at 0 K", "program": "dft", "known_error": "In our tests of r²SCAN on semiconductors and insulators without moments, the bulk modulus was typically 6% from the measured one (167 crystals), and the shear modulus 4%, mostly too high (57)."}, "notes": ["The constants are the independent ones, in Voigt's notation, with x along a and y in the plane of a and b.", "The first three moduli are a polycrystal's, as Hill's means of Reuss's and Voigt's bounds, and they give the sound speeds and the Debye temperature. The hydrostatic bulk modulus is a single crystal's, in the limit of zero pressure. The minimum conductivity is Cahill's estimate of what vibrations alone would carry in the same solid fully disordered, at high temperature, and isn't the crystal's.", "An elastically stable crystal can still have unstable vibrations.", "The values leave out spin–orbit coupling.", "The remaining notes are on the crystal's structure and ground state.", "Where empty 5f levels set the gap, that in r²SCAN can be far narrower than a hybrid functional's, and we haven't tested it against measurement.", "With spin–orbit coupling a gap in r²SCAN is usually too narrow, so it needn't be nearer the real one than the gap without."], "values": {"bulk_modulus_GPa": 32.6, "shear_modulus_GPa": 15.7, "young_modulus_GPa": 40.5, "poisson_ratio": 0.29, "elastically_stable": true, "elastic_constants_GPa": {"C11": 45.3, "C12": 23.7, "C13": 24.8, "C22": 65.7, "C23": 21.7, "C33": 49.8, "C44": 17.3, "C55": 18.8, "C66": 16.1, "C15": -5.4, "C25": -2.3, "C35": -5.6, "C46": -5.8}, "density_g_per_cm3": 3.51, "hydrostatic_bulk_modulus_GPa": 31.7, "bulk_modulus_bounds_GPa": [31.7, 33.5], "shear_modulus_bounds_GPa": [14.9, 16.5], "universal_anisotropy_index": 0.6, "bulk_over_shear_modulus": 2.08, "young_moduli_along_x_y_z_GPa": [29.6, 51.1, 34.4], "linear_compressibilities_along_x_y_z_per_TPa": [13.1, 7.0, 11.4], "longitudinal_sound_speed_km_per_s": 3.9, "transverse_sound_speed_km_per_s": 2.11, "mean_sound_speed_km_per_s": 2.36, "debye_temperature_K": 284, "minimum_lattice_thermal_conductivity_W_per_m_K": 0.74}, "measured": ["Measured: density 3.531 g/cm³ (agricolaite, calculated from X-ray cell, X-ray density)."], "structure": {"cell": {"a": 10.241, "b": 9.197, "c": 12.228, "beta": 95.02}, "sites": [["K", "8f", 0.1042, 0.1823, 0.0437], ["K", "8f", 0.1844, 0.3476, 0.3448], ["U", "4e", 0, 0.6966, 0.25], ["C", "4e", 0, 0.0091, 0.25], ["C", "8f", 0.1249, 0.4606, 0.5845], ["O", "4e", 0, 0.1455, 0.25], ["O", "8f", 0.042, 0.0675, 0.6703], ["O", "8f", 0.0632, 0.4747, 0.1599], ["O", "8f", 0.103, 0.3204, 0.5773], ["O", "8f", 0.1642, 0.3016, 0.8192], ["O", "8f", 0.1992, 0.4742, 0.0257]], "relaxed_in": "r²SCAN", "starting_structure": "a measured one from the Crystallography Open Database"}, "ground_state": {"method": "r²SCAN", "program": "dft", "energy_above_hull_meV_per_atom": 0, "magnetic_order": "none"}, "run_times": {"this_property": ["r²SCAN relaxation in a fixed cell for the elastic constants, 9 runs (38 atoms, 48 k-points): from 19 s (2 steps) to 65 s (6 steps) on 16 vCPUs (AMD EPYC), summing to 6.7 min."]}}